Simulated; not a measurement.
{"formula": "ZnSbN", "space_group": "Cm", "property": "surface energy and work function", "of": {"face": "(0 0 1)", "terminations": ["Sb, with Zn at 1.46 Å, Zn at 2.79 Å, Sb at 4.24 Å and N at 7.53 Å beneath it as cut", "N, with N at 0.12 Å and Sb at 3.41 Å beneath it as cut"]}, "method": {"name": "r²SCAN+rVV10 on a slab", "program": "dft", "known_error": "In our r²SCAN tests, work functions were 0.2 eV too low on average and up to 0.7 (37 faces of 16 crystals), and five elements' mean surface energies within 21% of measurement; compounds' are untested."}, "notes": ["The surface stress is rough: in our test on one face of a metal, it went from 0.8 to 1.9 N/m with the mesh and the thickness.", "Layers, chains or molecules can stay where they began, with forces under the limit, so the outer atoms' moves are unsure.", "The cut breaks no bond between nearest neighbours.", "The slab's two sides differ, so its energy and stress are their means, and any pair of numbers is in the order of the terminations.", "The slab is bare and stoichiometric. A learned potential (PET-OMat) chose its cut, and r²SCAN+rVV10 relaxed it from the crystal's own positions, with its middle held. A reconstruction may have been missed, and no other thickness was tried.", "The values leave out spin–orbit coupling."], "caution": "Some of these results are doubtful; see the notes after them.", "structure": {"cell": {"a": 7.867, "b": 3.276, "c": 11.112, "beta": 102.21}, "sites": [["Zn", "2a", 0, 0, 0], ["Zn", "2a", 0.3201, 0, 0.1228], ["Sb", "2a", 0.0753, 0, 0.2567], ["Sb", "2a", 0.2448, 0, 0.866], ["N", "2a", 0.3814, 0, 0.5637], ["N", "2a", 0.5163, 0, 0.5523]], "relaxed_in": "r²SCAN+rVV10", "starting_structure": "a calculated one from the Alexandria database", "slab": {"atoms": 6, "thickness_A": 10.9, "surface_cell": {"a": 3.28, "b": 4.26, "gamma": 112.6}}}, "values": {"mean_surface_energy_J_per_m2": null, "work_function_eV": [4.72, 4.64], "mean_tensile_surface_stress_averaged_over_directions_N_per_m": 0.0, "outer_atoms_move_out_from_slab_middle_A": [{"Sb": 0.0}, {"N": 0.57}]}, "ground_state": {"method": "r²SCAN+rVV10", "program": "dft", "energy_above_hull_meV_per_atom": 110, "magnetic_order": "none"}, "notes_on_the_results": {"notes": ["Relaxed in a learned potential, the crystal would itself distort in this face's cell. That may have lowered the surface energy by up to 0.44 J/m², so it isn't given as a value. The slab's free planes may have distorted too, so its other values are less sure.", "Another cut of this face, which the learned potential puts about as low or lower, wasn't calculated to the end or failed a check.", "The remaining notes are on the crystal's structure and ground state.", "The crystal's relaxation moved far from the starting structure."]}, "run_times": {"this_property": ["The learned potential PET-OMat, first guess at the structure, which DFT may not use (6 atoms): 14 s on 4 vCPUs (AMD EPYC).", "The learned potential PET-OMat, screening and relaxations of candidate slabs (at most 112 atoms, 14 faces): 4.8 min on 16 vCPUs (Intel Xeon).", "r²SCAN+rVV10 relaxation in a fixed cell, 2 runs (6 atoms, 121 k-points, cell with vacuum): 26 s (9 steps) and 29 s (11 steps) on 16 vCPUs (Intel Xeon).", "r²SCAN+rVV10 single point, 3 runs (6 atoms): from 9 s (289 k-points, cell with vacuum) to 60 s (1,734 k-points) on 16 vCPUs (Intel Xeon), summing to 85 s.", "Together these used 1.9 vCPU-hours.", "These runs were for 2 cuts of its faces together."]}}